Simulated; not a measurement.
{"formula": "VO3", "space_group": "C2/m", "property": "refractive index and optical absorption", "method": {"name": "r²SCAN+rVV10 by independent particles, moved to HSE06's gap, without excitons, local fields, phonons or spin–orbit coupling", "program": "dft", "known_error": "We have no test on magnets, and in our tests on 54 other crystals with direct gaps over 1.2 eV, it missed the refractive index measured below the gap by 3% on average."}, "notes": ["The onsets share the error of HSE06's gap. We have no test on such magnets, and in our tests on 44 magnetic insulators of 3d metals HSE06 missed the measured gap by 0.7 eV on average.", "The remaining notes are on the crystal's structure and ground state.", "Where the moments lie on non-metals, the gap in r²SCAN+rVV10 can be far narrower than a hybrid functional's.", "r²SCAN+rVV10 can choose the wrong magnetic order, or give one to a crystal that really has none."], "caution": "Some of these results are doubtful; see the notes after them.", "values": {"refractive_index_at_long_wavelengths": 2.03, "electronic_permittivity": 4.13, "refractive_index_at_589_nm": 2.12, "refractive_index_at_589_nm_by_polarisation": {"along b": 2.08, "at 27° from a": 2.12, "at 31° from c": 2.17}, "birefringence_at_long_wavelengths": 0.103, "birefringence_at_589_nm": 0.089, "abbe_number": null, "onset_of_direct_absorption_at_1_per_μm_eV": 3.72, "onset_above_band_gap_eV": 1.67, "onset_of_direct_absorption_at_10_per_μm_eV": 4.32, "direct_absorption_at_589_nm_per_μm": 0.63, "efficiency_of_an_ideal_solar_cell_0.5_μm_thick_by_direct_absorption_percent": 6.4}, "structure": {"cell": {"a": 11.617, "b": 3.59, "c": 10.472, "beta": 94.16}, "sites": [["V", "4i", 0.0751, 0, 0.1486], ["V", "4i", 0.2161, 0, 0.8491], ["O", "4i", 0.0728, 0, 0.2972], ["O", "4i", 0.0744, 0, 0.9096], ["O", "4i", 0.1948, 0, 0.7008], ["O", "4i", 0.2468, 0, 0.1103], ["O", "4i", 0.3879, 0, 0.8819], ["O", "4i", 0.4518, 0, 0.4746]], "relaxed_in": "r²SCAN+rVV10", "starting_structure": "a calculated one from the Alexandria database"}, "ground_state": {"method": "r²SCAN+rVV10", "program": "dft", "energy_above_hull_meV_per_atom": 48, "magnetic_order": "antiferromagnetic"}, "notes_on_the_results": {"notes": ["Every transition is moved up by 1.58 eV, which makes the least direct gap 2.05 eV, as in HSE06. That is also its band gap.", "The transition across r²SCAN+rVV10's least direct gap is forbidden or nearly so: its Kane energy 2|p|²/m is under 0.01 eV. The first transition at that point whose mean Kane energy is 1 eV or more lies 2.38 eV higher.", "Direct absorption that is under 1 per μm, but can still matter in a thick piece, begins at the least direct gap of 2.05 eV.", "Some polarisation reaches 1 per μm at 2.07 eV, but from 3.07 to 3.63 eV none does, and only at 4.30 eV do they all. The first polarisation lies at 35° from c and the last nearly perpendicular to the ab plane, 24° apart. In between, the strongest absorption falls back to 0.00 per μm, at 2.67 eV.", "Light of 589 nm lies above the direct gap, so the index there is the real part of a complex one, which we haven't tested and which can change fast with the wavelength. The mean index rises by 0.0237 from 656 to 486 nm, for an Abbe number of 47.3, which doesn't count, since the crystal absorbs at or near those wavelengths.", "Sunlight (AM1.5G) offers 13.6 mA/cm² above the band gap of 2.04 eV, of which a film 500 nm thick on a mirror, with no reflection at its front, absorbs 4.1. With only the radiative loss of a perfect absorber with that gap, a film's efficiency would be 6.4%. That is as uncertain as the absorption near the edge.", "The shift exceeds the gap that it corrects, so the strength of the absorption near the edge is uncertain. Where that absorption is strong, the index is uncertain too, even at long wavelengths. In a magnet one shift for all transitions is crude, and those within an ion's own shell, which colour many such crystals, are missing. Local fields would lower the index and the absorption most for light polarised perpendicular to its layers. In our tests on four layered semiconductors, that index less the one within the layers was 0.2 to 0.6 too high, so a large birefringence may be half the real one, and a small one many times too small or of the wrong sign.", "A weaker band lies below the main absorption, and the onset at 1 per μm may be either's.", "The remaining notes are on the crystal's structure and ground state.", "Learned potentials relaxed some other structures of this formula and put them higher, and DFT didn't calculate them, so one may still be lower."]}, "run_times": {"this_property": ["HSE06 single point with band energies (32 atoms, 18 k-points, bands at 3 k-points, spin-polarised): 85 s on 16 vCPUs (AMD EPYC).", "r²SCAN+rVV10 single point with independent-particle optics, 2 runs (32 atoms, 96 k-points, spin-polarised): 63 s (1 k-point for the optics, 77 empty bands) and 36 min (134 empty bands) on 16 vCPUs (AMD EPYC).", "Together these used 10 vCPU-hours."]}}